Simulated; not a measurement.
{"formula": "V4Mn5Ga", "space_group": "P4/mmm", "property": "Bader charges", "method": {"name": "r²SCAN, with Bader's analysis of the density", "program": "our DFT code", "known_error": "In our tests on over 100 crystals, our DFT code's and VASP's mean charges of an element differed by 0.01 e in the median, and by about 0.3 e at most, in perchlorates, where our DFT code's match a calculation with all the electrons."}, "notes": ["Sites are numbered by element in the order of the structure's list, and are given only where an element's atoms differ by 0.05 e or more.", "A Bader charge is not an oxidation state: in a salt it's usually smaller, and in an alloy it also counts how the atoms share the space.", "Our own script averages the atoms' charges, and gives any maximum of the density on a bond between two like atoms of a non-metal or metalloid to those atoms.", "Electrons between the atoms, as in an electride, count as an atom's unless the density has a maximum there.", "The remaining notes are on the crystal's structure and ground state.", "r²SCAN can give a metal moments that are too large, or that the real one lacks, and can choose the wrong order.", "r²SCAN's large moments on V or Mn made several metals' volumes over 5% too large in our tests."], "caution": "The crystal's structure or ground state is in some doubt; see the notes after the results.", "structure": {"cell": {"a": 3.069, "c": 14.541}, "sites": [["V", "2g", 0, 0, 0.1022], ["V", "2g", 0, 0, 0.3065], ["Mn", "1c", 0.5, 0.5, 0], ["Mn", "2h", 0.5, 0.5, 0.2012], ["Mn", "2h", 0.5, 0.5, 0.3987], ["Ga", "1b", 0, 0, 0.5]], "relaxed_in": "r²SCAN", "starting_structure": "a calculated one from the Alexandria database"}, "values": {"mean_charges_e": {"V": 0.57, "Mn": -0.36, "Ga": -0.46}, "charges_of_unlike_sites_e": {"V1": 0.54, "V2": 0.6, "Mn1": -0.52, "Mn2": -0.5, "Mn3": -0.15}, "mean_basin_volumes_Å3": {"V": 12.0, "Mn": 14.7, "Ga": 15.6}}, "ground_state": {"method": "r²SCAN", "program": "our DFT code", "energy_above_hull_meV_per_atom": 16, "magnetic_order": "antiferromagnetic", "kind_of_order_is_decided_in_this_method": false}, "notes_on_the_results": {"notes": ["The remaining notes are on the crystal's structure and ground state.", "The magnetic order is undecided, since the lowest states are too close to rank with confidence."]}, "run_times": {"this_property": ["Our DFT code, r²SCAN single point with Bader charges (20 atoms, 338 k-points, spin-polarised): 56 s on 16 vCPUs (AMD EPYC)."]}}